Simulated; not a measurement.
{"formula": "BiScO3", "space_group": "R3c", "property": "quasiparticle band gap", "method": {"name": "G₀W₀ from r²SCAN, without phonons or spin–orbit coupling, but for the values that name the coupling", "program": "dft", "known_error": "In our tests on nine simple compounds of Tl, Pb or Bi, G₀W₀ from r²SCAN was 0.3 eV too wide on average with spin–orbit coupling."}, "notes": ["For the gap with spin–orbit coupling, each band edge is moved as the coupling moves it in r²SCAN.", "Excitons absorb light below this gap: by some tens of meV in a covalent semiconductor, by up to several tenths of an eV in an oxide, and by 1 to 4 eV where molecular ions or separate groups, such as NO₂⁻ or VO₄³⁻, hold them.", "The DFT code gives the quasiparticle levels, and our own scripts extrapolate them in plane waves and k-points and interpolate them onto a denser mesh of k-points.", "Coordinates of k are in the reciprocal axes of the conventional cell."], "values": {"band_gap_eV": 4.57, "gap_type": "indirect", "valence_top_at": "near k = (0, 0.23, 1.36)", "conduction_bottom_at": "zone-boundary point k = (0, 0.5, 1)", "least_direct_gap_eV": 4.69, "least_direct_gap_at": "zone-boundary point k = (0, 0.5, 1)", "numerical_error_eV": 0.09, "quasiparticle_weight_at_valence_top": 0.76, "quasiparticle_weight_at_conduction_bottom": 0.82, "gap_between_the_same_states_in_r²SCAN_eV": 3.6, "gap_between_the_same_states_with_bare_exchange_eV": 11.0, "band_gap_with_spin_orbit_eV": 4.11, "conduction_bottom_with_spin_orbit_at": "near k = (0.11, 0.44, 0.99)", "least_direct_gap_with_spin_orbit_eV": 4.22}, "structure": {"cell": {"a": 5.756, "c": 14.423}, "sites": [["Bi", "6a", 0, 0, 0], ["Sc", "6a", 0, 0, 0.2148], ["O", "18b", 0.1013, 0.359, 0.2772]], "relaxed_in": "r²SCAN", "starting_structure": "a calculated one from the Materials Project"}, "ground_state": {"method": "r²SCAN", "program": "dft", "energy_above_hull_meV_per_atom": 27, "band_gap_eV": 3.6, "band_gap_with_spin_orbit_eV": 3.14, "magnetic_order": "none"}, "notes_on_the_results": {"notes": ["On 50 k-points, with the screening and the empty bands cut off at 100 eV, G₀W₀'s gap is an unconverged 4.19 eV. Extrapolating the mesh, from 16 and 50 points, changes that by +0.02 eV. Extrapolating the basis, by runs with harder PAW files and cutoffs of up to 260 eV on a coarser mesh, and by a remainder that is fitted to higher cutoffs in small cells, changes it by +0.37 eV. An edge lies between the mesh's points, where the correction is interpolated. The numerical error is about ±0.09 eV, mostly from the basis."]}, "run_times": {"this_property": ["G₀W₀@r²SCAN quasiparticle energies with their ground state, 6 runs (10 atoms): from 7 s (4 k-points, 357 bands, 100 eV screening cutoff) to 52 s (50 k-points, 357 bands, 100 eV screening cutoff) on 4 vCPUs (AMD EPYC), summing to 2.1 min.", "r²SCAN single point with band energies, 2 runs (10 atoms, 4×4×4 k-mesh): 5 s (bands at 10 k-points) and 9 s (bands at 3 k-points) on 4 vCPUs (Intel Xeon).", "r²SCAN+SOC single point with band energies (10 atoms, 4×4×4 k-mesh, with a search for the band edges over many further k-points): 24 s on 4 vCPUs (Intel Xeon 6975P-C).", "Together these used 11 vCPU-minutes."]}}